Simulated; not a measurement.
{"formula": "BiCuGe2O6", "space_group": "C2/c", "property": "effective masses", "method": {"name": "r²SCAN without spin–orbit coupling or phonons, as the bare bands' conductivity masses, averaged over each edge's carriers at 300 K", "program": "The DFT code and BoltzTraP2 26.3.1"}, "notes": ["A carrier's mass is the harmonic mean over directions.", "The distance to the next band is the least at one k-point, among the states within 0.1 eV of the edge.", "Spin–orbit coupling on its heavy atoms can change the masses markedly.", "Coordinates of k are in the reciprocal axes of the conventional cell.", "The remaining notes are on the crystal's structure and ground state.", "r²SCAN binds monovalent Cu in oxides too weakly against divalent Cu and the metal, by about 0.1 eV for each Cu atom in our test against measurement. So it makes Cu₂O unstable against CuO and Cu, though the real one is stable.", "r²SCAN puts Cu's and Ag's filled d levels too high, so such a compound's gap is typically 0.8 to 1.5 eV too narrow, and can close.", "With spin–orbit coupling a gap in r²SCAN is usually too narrow, so it needn't be nearer the real one than the gap without."], "caution": "Some of these results are doubtful; see the notes after them.", "values": {"electron_mass_mₑ": 0.82, "electron_masses_by_direction_mₑ": {"at 13° from c": 0.59, "along b": 0.71, "at 13° from the normal to the bc plane": 1.8}, "electron_density_of_states_mass_mₑ": 1.3, "effective_density_of_conduction_states_at_300_K_per_cm3": 3.9e+19, "conduction_bottom_at": "near k = (0.78, 0, −0.05)", "distance_to_the_next_conduction_band_eV": 0.69, "hole_mass_mₑ": 17, "hole_masses_by_direction_mₑ": {"at 8° from c": 9.6, "along b": 28, "at 8° from the normal to the bc plane": 29}, "hole_density_of_states_mass_mₑ": 17, "effective_density_of_valence_states_at_300_K_per_cm3": 1.7e+21, "valence_top_at": "Γ", "distance_to_the_next_valence_band_eV": 0.0}, "structure": {"cell": {"a": 10.411, "b": 10.05, "c": 5.644, "beta": 110.71}, "sites": [["Bi", "4e", 0, 0.1213, 0.25], ["Cu", "4e", 0, 0.7239, 0.25], ["Ge", "8f", 0.1924, 0.4272, 0.2037], ["O", "8f", 0.1263, 0.2724, 0.0824], ["O", "8f", 0.1278, 0.0557, 0.6659], ["O", "8f", 0.1343, 0.4517, 0.4614]], "relaxed_in": "r²SCAN", "starting_structure": "a calculated one from the Alexandria database"}, "ground_state": {"method": "r²SCAN", "program": "dft", "energy_above_hull_meV_per_atom": 105, "magnetic_order": "none"}, "notes_on_the_results": {"on_the_method": {"known_error": "We have no test on bands as narrow as its holes', whose masses depend strongly on the functional, and whose real carriers often hop as small polarons."}}, "run_times": {"this_property": ["r²SCAN single point with band energies, 5 runs (20 atoms, 36 k-points): from 10 s (bands at 64 k-points) to 26 s (bands at 284 k-points) on 16 vCPUs (AMD EPYC), summing to 1.7 min.", "r²SCAN single point with band energies (20 atoms, 36 k-points, bands at 2 k-points): 13 s on 4 vCPUs (AMD EPYC).", "BoltzTraP2, band interpolation and Boltzmann transport (20 atoms, 5 bands, 553 irreducible k-points): 6 s on 4 vCPUs (AMD EPYC).", "Together these used 28 vCPU-minutes."]}}